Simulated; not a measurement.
{"material": "YB₁₂ on Si(110)", "family": "metallic compounds on silicon and germanium", "design": {"semiconductor": "Si", "face": "(110)", "contact": "YB12"}, "name": "YB₁₂ on Si(110)", "semiconductor": "Si", "semiconductor_face": "(110)", "contact": "YB12", "contact_structure": "relaxed from COD 2310102", "contact_space_group": "Fm-3m", "spin": "none, so any magnetic order is left out", "terminating_element": null, "segregated_element": null, "method": "Periodic cells of alternating semiconductor and contact, each with two interfaces and its own orientation of the contact, which takes the strain. The learned potential PET-MAD chose each cell's endings and arrangement. Our DFT code then relaxed all but the semiconductor's middle in r²SCAN (PAW, 480 eV). A barrier joins r²SCAN's Fermi level to the bulk's HSE06 band edges through the electrostatic potential in that middle, with spin–orbit coupling in the valence edge. It and the interface energy are means of the cell's two interfaces. The interface energy is against the bulk semiconductor and the strained contact, whose strain energy is the learned potential's, at the chemical potentials given, which are in the middle of any range that is left free, and against the pure element for any added atoms. That with no reservoir has each cell at the potentials that favour it least, of those that the two crystals allow. A relaxation has settled once its forces are under 0.12 eV/Å and the next step promises under 0.03 eV, or once they are under 0.35 eV/Å and two steps have gained under 0.03 eV.", "check_against_measurements": {"summary": "This method failed its comparison with measurements on such contacts. Against published barriers of 12 compound contacts on Si and Ge, half of them sputtered nitrides and most with one reading, it was 0.30 eV off (root mean square). The difference between two contacts was 0.36 eV off, which is worse than the 0.26 eV of predicting none, and had the right sign in only 7 of 18 pairs that differ by 0.2 eV or more. Three of the nitrides, including the worst miss, had an amorphous layer at the interface, which the calculation lacks, but it fails without them too. SiGe and interface energies are unchecked. So these values are this method's, and aren't known to be a real contact's.", "properties": {}}, "notes": ["every interface is clean and at 0 K; the search lets the outer 3 to 4 Å of each crystal mix, which for a reactive metal can take up most or all of the contact, as that may be only 11 Å thick", "the search is short and can miss the lowest arrangement, and the barriers have no image lowering or band bending", "the k-mesh is shifted to leave out the zone's centre, so states at a band's very edge aren't sampled; a negative barrier means that the Fermi level lies in the band, and its size is rough", "VASP supplied the band edges' small steps from the k-mesh to the true extrema, and the spin–orbit shift"], "electron_barrier_eV": 0.65, "hole_barrier_eV": 0.47, "hse06_band_gap_eV": 1.12, "interface_energy_J_per_m2": 1.25, "interface_energy_with_no_reservoir_J_per_m2": 1.28, "values_are": "means over the cells", "cells_without_a_result": 0, "barrier_standard_error_eV": 0.1, "barrier_standard_error_is": "from the 0.14 eV by which such a contact's cells usually scatter", "chemical_potentials_against_the_elements_eV": {"Si": 0.0, "Y": -1.74, "B": -0.14}, "cells": [{"contact_face": "(110)", "contact_strains_percent": [2.7, 2.7], "area_angstrom2": 41.8, "formula": "B60Si52Y5", "electron_barrier_eV": 0.7, "hole_barrier_eV": 0.42, "interface_energy_J_per_m2": 1.09, "k_mesh": [6, 4, 1], "largest_force_eV_per_angstrom": 0.053, "relaxation_settled": true, "thickest_mixed_layer_angstrom": 0.0, "contact_atoms": 65, "contact_atoms_over_3.6_angstrom_from_the_semiconductors": 39, "structure_from_the_learned_potential": {"lattice_angstrom": [[0.0, 5.44, 0.0], [-7.693, 0.0, 0.0], [3.826, -0.025, 38.299]], "species": ["B", "B", "B", "B", "B", "B", "B", "B", "B", "B", "B", "B", "Y", "B", "B", "B", "B", "B", "Si", "Si", "Si", "Si", "Si", "Si", "Si", "Si", "Si", "Si", "Si", "Si", "Si", "Si", "Si", "Si", "Si", "Si", "Si", "Si", "Si", "Si", "Si", "Si", "Si", "Si", "Si", "Si", "Si", "Si", "Si", "Si", "Si", "Si", "Si", "Si", "Si", "Si", "Si", "Si", "Si", "Si", "Si", "Si", "Si", "Si", "Si", "Si", "Si", "Si", "Si", "Si", "B", "B", "B", "B", "B", "Y", "B", "B", "B", "B", "B", "B", "B", "B", "B", "B", "B", "B", "B", "B", "Y", "B", "B", "B", "B", "B", "B", "B", "B", "B", "B", "B", "B", "Y", "B", "B", "B", "B", "B", "B", "B", "B", "B", "B", "B", "B", "Y"], "cartesian_positions_angstrom": [[-0.953, 0.687, -15.664], [-3.551, 4.269, -15.695], [-6.052, 2.56, -15.697], [-3.563, 2.431, -15.524], [-6.032, 4.399, -15.52], [-7.273, 1.666, -14.948], [-2.332, 5.164, -14.945], [-7.312, 5.374, -14.632], [-4.8, 3.411, -14.648], [-2.285, 1.458, -14.638], [-1.032, 4.314, -14.139], [-0.871, 2.522, -14.136], [-4.801, 0.697, -13.996], [-7.396, 1.452, -13.228], [-2.204, 5.377, -13.225], [-4.801, 3.413, -12.939], [-1.472, 1.468, -12.915], [-0.436, 5.363, -12.914], [-6.169, 2.444, -11.881], [-3.43, 4.38, -11.881], [-1.857, 2.678, -11.38], [-0.045, 4.149, -11.384], [-3.834, 5.437, -9.754], [-5.765, 1.382, -9.755], [-1.936, 1.349, -9.489], [-7.664, 0.029, -9.487], [-5.748, 2.71, -7.77], [-3.854, 4.103, -7.772], [-1.934, 2.747, -7.633], [-7.67, 4.064, -7.636], [-5.755, 1.375, -5.802], [-1.93, 1.354, -5.75], [-3.853, -0.01, -5.8], [0.014, 0.011, -5.748], [-3.846, 4.08, -3.846], [0.0, 4.08, -3.846], [-1.923, 2.72, -3.846], [-5.77, 2.72, -3.846], [-1.923, 1.36, -1.923], [-5.77, 1.36, -1.923], [0.0, 0.0, -1.923], [-3.846, 0.0, -1.923], [0.0, 4.08, 0.0], [-3.846, 4.08, 0.0], [-5.77, 2.72, 0.0], [-1.923, 2.72, 0.0], [-5.77, 1.36, 1.923], [-1.923, 1.36, 1.923], [-3.846, 0.0, 1.923], [0.0, 0.0, 1.923], [-3.846, 4.08, 3.846], [0.0, 4.08, 3.846], [-1.923, 2.72, 3.846], [-5.77, 2.72, 3.846], [-1.915, 1.37, 5.8], [-5.784, 1.348, 5.748], [-0.014, -0.017, 5.802], [-3.84, 0.007, 5.749], [-3.836, 4.054, 7.633], [-5.792, 2.734, 7.635], [-0.021, 4.089, 7.77], [-1.915, 2.699, 7.769], [-3.832, 0.014, 9.487], [-5.799, 1.33, 9.488], [-1.933, 1.366, 9.752], [-0.004, 5.419, 9.752], [-5.721, 2.656, 11.38], [-3.909, 4.127, 11.382], [-7.296, 4.356, 11.877], [-2.342, 2.424, 11.879], [-4.302, 5.34, 12.913], [-5.336, 1.442, 12.912], [-0.973, 3.39, 12.937], [-6.07, 5.353, 13.225], [-3.57, 1.429, 13.225], [-0.976, 0.672, 13.996], [-4.737, 2.493, 14.136], [-4.898, 4.286, 14.136], [-6.153, 1.431, 14.631], [-0.974, 3.391, 14.644], [-3.488, 5.349, 14.637], [-6.193, 5.139, 14.943], [-3.443, 1.642, 14.944], [-2.21, 4.374, 15.519], [-7.432, 2.406, 15.52], [-2.222, 2.537, 15.694], [-7.414, 4.244, 15.694], [-4.82, 0.675, 15.664], [-0.995, 5.221, 16.574], [-0.949, 1.557, 16.572], [-4.82, 3.391, 16.586], [-4.82, 0.675, 17.385], [-2.248, 2.457, 17.457], [-7.384, 4.324, 17.457], [-2.315, 4.266, 17.351], [-7.327, 2.516, 17.354], [-6.109, 1.605, 18.245], [-6.127, 5.214, 18.261], [-3.507, 1.568, 18.262], [-3.535, 5.176, 18.246], [-0.974, 3.396, 18.288], [-4.812, 2.496, 19.144], [-4.826, 4.282, 19.147], [-0.973, 0.67, 19.15], [-0.975, 3.394, 20.01], [-6.125, 5.211, 20.036], [-3.511, 1.567, 20.036], [-6.104, 1.605, 20.052], [-3.536, 5.174, 20.053], [-2.318, 4.263, 20.946], [-2.253, 2.457, 20.84], [-7.384, 4.323, 20.84], [-7.326, 2.515, 20.945], [-4.82, 0.668, 20.914], [-0.995, 5.22, 21.719], [-0.951, 1.558, 21.724], [-4.822, 3.387, 21.713]]}, "structure_relaxed_in_r2scan": {"lattice_angstrom": [[0.0, 5.44, 0.0], [-7.693, 0.0, 0.0], [3.829, -0.024, 38.296]], "species": ["B", "B", "B", "B", "B", "B", "B", "B", "B", "B", "B", "B", "Y", "B", "B", "B", "B", "B", "Si", "Si", "Si", "Si", "Si", "Si", "Si", "Si", "Si", "Si", "Si", "Si", "Si", "Si", "Si", "Si", "Si", "Si", "Si", "Si", "Si", "Si", "Si", "Si", "Si", "Si", "Si", "Si", "Si", "Si", "Si", "Si", "Si", "Si", "Si", "Si", "Si", "Si", "Si", "Si", "Si", "Si", "Si", "Si", "Si", "Si", "Si", "Si", "Si", "Si", "Si", "Si", "B", "B", "B", "B", "B", "Y", "B", "B", "B", "B", "B", "B", "B", "B", "B", "B", "B", "B", "B", "B", "Y", "B", "B", "B", "B", "B", "B", "B", "B", "B", "B", "B", "B", "Y", "B", "B", "B", "B", "B", "B", "B", "B", "B", "B", "B", "B", "Y"], "cartesian_positions_angstrom": [[-0.956, 0.699, -15.671], [-3.565, 4.269, -15.702], [-6.035, 2.556, -15.7], [-3.576, 2.433, -15.513], [-6.03, 4.393, -15.516], [-7.262, 1.665, -14.962], [-2.338, 5.16, -14.963], [-7.309, 5.384, -14.636], [-4.802, 3.415, -14.65], [-2.299, 1.439, -14.632], [-1.052, 4.302, -14.158], [-0.861, 2.518, -14.161], [-4.803, 0.693, -14.001], [-7.398, 1.435, -13.247], [-2.207, 5.387, -13.248], [-4.803, 3.412, -12.945], [-1.466, 1.472, -12.934], [-0.446, 5.35, -12.935], [-6.185, 2.429, -11.887], [-3.418, 4.391, -11.888], [-1.86, 2.658, -11.381], [-0.051, 4.162, -11.383], [-3.842, 5.426, -9.746], [-5.763, 1.385, -9.748], [-1.945, 1.344, -9.49], [-7.66, 0.029, -9.488], [-5.749, 2.708, -7.762], [-3.86, 4.096, -7.763], [-1.936, 2.743, -7.633], [-7.672, 4.063, -7.634], [-5.757, 1.372, -5.799], [-1.932, 1.353, -5.748], [-3.854, -0.009, -5.799], [0.014, 0.01, -5.748], [-3.846, 4.08, -3.846], [0.0, 4.08, -3.846], [-1.923, 2.72, -3.846], [-5.77, 2.72, -3.846], [-1.923, 1.36, -1.923], [-5.77, 1.36, -1.923], [0.0, 0.0, -1.923], [-3.846, 0.0, -1.923], [0.0, 4.08, 0.0], [-3.846, 4.08, 0.0], [-5.77, 2.72, 0.0], [-1.923, 2.72, 0.0], [-5.77, 1.36, 1.923], [-1.923, 1.36, 1.923], [-3.846, 0.0, 1.923], [0.0, 0.0, 1.923], [-3.846, 4.08, 3.846], [0.0, 4.08, 3.846], [-1.923, 2.72, 3.846], [-5.77, 2.72, 3.846], [-1.916, 1.369, 5.798], [-5.784, 1.35, 5.746], [-0.013, -0.013, 5.799], [-3.838, 0.007, 5.748], [-3.834, 4.056, 7.632], [-5.79, 2.736, 7.632], [-0.022, 4.09, 7.762], [-1.91, 2.702, 7.762], [-3.825, 0.017, 9.487], [-5.802, 1.332, 9.486], [-1.928, 1.374, 9.746], [-0.007, 5.416, 9.745], [-5.72, 2.642, 11.379], [-3.911, 4.147, 11.38], [-7.28, 4.374, 11.884], [-2.354, 2.412, 11.885], [-4.307, 5.332, 12.933], [-5.327, 1.454, 12.932], [-0.971, 3.394, 12.942], [-6.069, 5.369, 13.245], [-3.567, 1.418, 13.244], [-0.972, 0.672, 13.999], [-4.722, 2.501, 14.158], [-4.913, 4.285, 14.158], [-6.16, 1.42, 14.631], [-0.972, 3.394, 14.648], [-3.477, 5.365, 14.632], [-6.203, 5.14, 14.96], [-3.433, 1.644, 14.96], [-2.199, 4.372, 15.513], [-7.438, 2.413, 15.512], [-2.206, 2.536, 15.698], [-7.428, 4.249, 15.7], [-4.818, 0.673, 15.67], [-0.995, 5.227, 16.576], [-0.949, 1.56, 16.578], [-4.819, 3.392, 16.629], [-4.818, 0.671, 17.37], [-2.25, 2.46, 17.458], [-7.389, 4.326, 17.459], [-2.311, 4.275, 17.361], [-7.323, 2.512, 17.359], [-6.097, 1.612, 18.239], [-6.12, 5.21, 18.263], [-3.519, 1.577, 18.261], [-3.538, 5.175, 18.241], [-0.972, 3.389, 18.301], [-4.809, 2.512, 19.148], [-4.828, 4.275, 19.147], [-0.972, 0.671, 19.147], [-0.972, 3.389, 19.994], [-6.119, 5.208, 20.034], [-3.519, 1.576, 20.032], [-6.098, 1.61, 20.055], [-3.539, 5.174, 20.055], [-2.312, 4.274, 20.933], [-2.25, 2.458, 20.837], [-7.388, 4.324, 20.835], [-7.324, 2.51, 20.936], [-4.819, 0.672, 20.924], [-0.995, 5.224, 21.718], [-0.95, 1.557, 21.716], [-4.817, 3.394, 21.665]]}}, {"contact_face": "(100)", "contact_strains_percent": [2.7, -3.2], "area_angstrom2": 83.7, "formula": "B140Si112Y12", "electron_barrier_eV": 0.59, "hole_barrier_eV": 0.53, "interface_energy_J_per_m2": 1.41, "k_mesh": [6, 2, 1], "largest_force_eV_per_angstrom": 0.067, "relaxation_settled": true, "thickest_mixed_layer_angstrom": 0.0, "contact_atoms": 152, "contact_atoms_over_3.6_angstrom_from_the_semiconductors": 102, "structure_from_the_learned_potential": {"lattice_angstrom": [[0.0, 5.44, 0.0], [-15.386, 0.0, 0.0], [5.083, -0.034, 42.046]], "species": ["B", "B", "B", "B", "B", "B", "B", "B", "B", "B", "B", "B", "Y", "Y", "B", "B", "B", "B", "Y", "B", "B", "B", "B", "B", "B", "B", "B", "B", "B", "B", "B", "B", "B", "B", "B", "B", "B", "Si", "Si", "Si", "Si", "Si", "Si", "Si", "Si", "Si", "Si", "Si", "Si", "Si", "Si", "Si", "Si", "Si", "Si", "Si", "Si", "Si", "Si", "Si", "Si", "Si", "Si", "Si", "Si", "Si", "Si", "Si", "Si", "Si", "Si", "Si", "Si", "Si", "Si", "Si", "Si", "Si", "Si", "Si", "Si", "Si", "Si", "Si", "Si", "Si", "Si", "Si", "Si", "Si", "Si", "Si", "Si", "Si", "Si", "Si", "Si", "Si", "Si", "Si", "Si", "Si", "Si", "Si", "Si", "Si", "Si", "Si", "Si", "Si", "Si", "Si", "Si", "Si", "Si", "Si", "Si", "Si", "Si", "Si", "Si", "Si", "Si", "Si", "Si", "Si", "Si", "Si", "Si", "Si", "Si", "Si", "Si", "Si", "Si", "Si", "Si", "Si", "Si", "Si", "Si", "Si", "Si", "Si", "Si", "Si", "Si", "Si", "Si", "B", "B", "B", "B", "B", "B", "B", "B", "B", "B", "B", "B", "B", "B", "B", "B", "B", "B", "Y", "B", "B", "B", "B", "Y", "Y", "B", "B", "B", "B", "B", "B", "B", "B", "B", "B", "B", "B", "B", "B", "B", "B", "B", "B", "B", "B", "B", "B", "B", "B", "B", "B", "B", "B", "B", "B", "Y", "Y", "Y", "B", "B", "B", "B", "B", "B", "B", "B", "B", "B", "B", "B", "B", "B", "B", "B", "B", "B", "B", "B", "B", "B", "B", "B", "B", "B", "B", "B", "B", "B", "B", "B", "B", "B", "B", "B", "Y", "Y", "Y", "B", "B", "B", "B", "B", "B", "B", "B", "B", "B", "B", "B", "B", "B", "B", "B", "B", "B"], "cartesian_positions_angstrom": [[-13.911, 1.489, -15.84], [-7.21, 5.347, -15.844], [-1.935, 1.667, -15.74], [-12.16, 1.542, -15.716], [-3.805, 5.151, -15.721], [-8.96, 5.299, -15.725], [-8.854, 1.687, -15.661], [-12.27, 5.155, -15.669], [-7.096, 1.706, -15.604], [-14.02, 5.131, -15.607], [-3.762, 1.527, -15.616], [-1.971, 5.293, -15.608], [-0.317, 3.411, -14.529], [-5.409, 3.42, -14.52], [-13.192, 2.3, -14.502], [-7.927, 4.535, -14.507], [-2.828, 2.54, -14.481], [-2.89, 4.27, -14.478], [-10.565, 3.419, -14.478], [-7.972, 2.772, -14.434], [-13.147, 4.066, -14.429], [-0.989, 0.95, -14.405], [-4.755, 0.453, -14.403], [-6.516, 0.427, -14.351], [-14.608, 0.964, -14.352], [-11.46, 0.68, -14.334], [-9.663, 0.704, -14.337], [-1.864, 5.242, -13.634], [-3.865, 1.583, -13.626], [-14.032, 5.08, -13.28], [-7.088, 1.756, -13.282], [-12.301, 5.057, -13.199], [-8.82, 1.779, -13.208], [-13.182, 1.164, -13.104], [-7.938, 0.232, -13.108], [-3.492, 5.402, -13.096], [-2.242, 1.415, -13.09], [-15.118, 4.055, -11.687], [-6.014, 2.774, -11.684], [-11.596, 4.024, -11.576], [-9.53, 2.805, -11.58], [-3.868, 4.106, -11.574], [-1.877, 2.716, -11.57], [-13.339, 2.435, -11.491], [-7.788, 4.396, -11.496], [-15.351, 5.365, -9.689], [-5.784, 1.45, -9.692], [-3.874, 0.034, -9.656], [-1.875, 1.34, -9.657], [-9.638, 1.431, -9.645], [-11.495, 5.39, -9.638], [-13.432, 1.259, -9.526], [-7.703, 0.118, -9.524], [-1.923, 2.694, -7.717], [-5.758, 2.766, -7.729], [-3.831, 4.113, -7.719], [0.004, 4.041, -7.731], [-9.615, 2.734, -7.685], [-13.447, 2.698, -7.676], [-11.526, 4.076, -7.687], [-7.694, 4.111, -7.68], [-13.463, 1.352, -5.755], [-9.61, 1.361, -5.77], [-5.761, 1.378, -5.797], [-1.919, 1.36, -5.774], [-11.537, 0.002, -5.768], [-7.684, 0.009, -5.755], [-3.843, 0.003, -5.774], [-0.001, -0.016, -5.796], [-11.539, 4.08, -3.846], [-7.693, 4.08, -3.846], [-3.846, 4.08, -3.846], [0.0, 4.08, -3.846], [-9.616, 2.72, -3.846], [-5.77, 2.72, -3.846], [-1.923, 2.72, -3.846], [-13.462, 2.72, -3.846], [-9.616, 1.36, -1.923], [-5.77, 1.36, -1.923], [-1.923, 1.36, -1.923], [-13.462, 1.36, -1.923], [-7.693, 0.0, -1.923], [-3.846, 0.0, -1.923], [0.0, 0.0, -1.923], [-11.539, 0.0, -1.923], [-7.693, 4.08, 0.0], [-3.846, 4.08, 0.0], [0.0, 4.08, 0.0], [-11.539, 4.08, 0.0], [-5.77, 2.72, 0.0], [-1.923, 2.72, 0.0], [-13.462, 2.72, 0.0], [-9.616, 2.72, 0.0], [-5.77, 1.36, 1.923], [-1.923, 1.36, 1.923], [-13.462, 1.36, 1.923], [-9.616, 1.36, 1.923], [-3.846, 0.0, 1.923], [0.0, 0.0, 1.923], [-11.539, 0.0, 1.923], [-7.693, 0.0, 1.923], [-3.846, 4.08, 3.846], [0.0, 4.08, 3.846], [-11.539, 4.08, 3.846], [-7.693, 4.08, 3.846], [-1.923, 2.72, 3.846], [-13.462, 2.72, 3.846], [-9.616, 2.72, 3.846], [-5.77, 2.72, 3.846], [-1.926, 1.355, 5.767], [-13.462, 1.361, 5.781], [-9.619, 1.359, 5.775], [-5.778, 1.356, 5.762], [0.001, -0.002, 5.764], [-11.544, -0.005, 5.777], [-7.701, -0.008, 5.783], [-3.852, -0.001, 5.77], [-15.387, 4.067, 7.674], [-5.782, 2.721, 7.674], [-3.855, 4.074, 7.689], [-11.545, 4.073, 7.703], [-1.929, 2.714, 7.689], [-9.626, 2.715, 7.704], [-7.704, 4.086, 7.726], [-13.465, 2.699, 7.728], [-5.771, 1.377, 9.597], [-0.019, 5.406, 9.598], [-3.85, 0.001, 9.606], [-1.939, 1.344, 9.605], [-11.542, 5.403, 9.645], [-9.631, 1.378, 9.643], [-7.707, 0.032, 9.655], [-13.468, 1.308, 9.657], [-5.761, 2.821, 11.444], [-0.032, 3.961, 11.446], [-3.822, 4.13, 11.56], [-1.97, 2.65, 11.562], [-11.589, 4.039, 11.581], [-9.591, 2.732, 11.585], [-7.68, 4.149, 11.613], [-13.502, 2.628, 11.616], [-5.669, 1.652, 13.412], [-0.123, 5.125, 13.418], [-11.593, 5.41, 13.497], [-9.592, 1.351, 13.5], [-3.936, 0.056, 13.499], [-1.866, 1.273, 13.496], [-7.444, 0.032, 13.603], [-13.732, 1.311, 13.612], [-9.982, 2.651, 15.016], [-11.233, 4.105, 15.015], [-5.524, 2.925, 15.027], [-0.287, 3.848, 15.027], [-4.651, 4.472, 15.124], [-1.165, 2.302, 15.121], [-6.381, 4.448, 15.2], [-14.821, 2.326, 15.198], [-9.612, 4.268, 15.555], [-11.611, 2.486, 15.551], [-2.005, 3.379, 16.247], [-3.808, 3.396, 16.253], [-6.956, 3.118, 16.268], [-14.245, 3.645, 16.274], [-8.718, 3.136, 16.321], [-12.481, 3.636, 16.331], [-5.498, 5.463, 16.352], [-0.321, 1.312, 16.352], [-2.91, 0.669, 16.398], [-10.582, 1.518, 16.401], [-10.65, 5.227, 16.406], [-5.54, 1.785, 16.423], [-0.288, 4.986, 16.421], [-8.065, 0.666, 16.44], [-13.156, 0.656, 16.452], [-11.505, 2.54, 17.528], [-9.708, 4.216, 17.537], [-14.841, 2.381, 17.534], [-6.373, 4.394, 17.523], [-1.208, 2.395, 17.58], [-4.615, 4.379, 17.58], [-4.512, 2.553, 17.644], [-9.668, 2.4, 17.641], [-1.305, 4.221, 17.642], [-11.536, 4.352, 17.669], [-6.263, 2.594, 17.758], [-14.94, 4.182, 17.757], [-2.035, 1.544, 18.823], [-12.283, 1.6, 18.794], [-7.113, 1.654, 18.937], [-3.773, 1.621, 18.868], [-14.012, 1.511, 18.784], [-8.877, 1.532, 18.859], [-2.051, 5.159, 18.85], [-12.315, 5.216, 18.897], [-7.211, 5.259, 18.779], [-3.784, 5.235, 18.815], [-14.089, 5.116, 18.935], [-8.94, 5.155, 18.811], [-4.64, 0.633, 20.101], [-14.904, 0.719, 20.107], [-9.769, 0.658, 20.105], [-1.187, 0.668, 20.104], [-11.442, 0.729, 20.106], [-6.308, 0.599, 20.105], [-0.357, 3.362, 20.118], [-10.604, 3.381, 20.096], [-5.464, 3.408, 20.117], [-2.885, 2.51, 20.112], [-13.161, 2.445, 20.104], [-8.073, 2.52, 20.135], [-2.926, 4.294, 20.122], [-13.155, 4.218, 20.132], [-8.046, 4.298, 20.097], [-3.764, 5.229, 21.41], [-14.046, 5.184, 21.343], [-8.918, 5.201, 21.382], [-2.018, 5.193, 21.385], [-12.274, 5.169, 21.346], [-7.166, 5.187, 21.382], [-3.813, 1.606, 21.34], [-14.048, 1.566, 21.395], [-8.918, 1.575, 21.394], [-2.053, 1.567, 21.386], [-12.309, 1.546, 21.416], [-7.159, 1.573, 21.348], [-14.856, 4.295, 22.574], [-9.726, 4.289, 22.573], [-4.575, 4.328, 22.625], [-1.229, 4.293, 22.619], [-11.465, 4.265, 22.552], [-6.336, 4.287, 22.582], [-14.857, 2.479, 22.585], [-9.73, 2.464, 22.624], [-4.626, 2.509, 22.555], [-1.222, 2.466, 22.584], [-11.499, 2.45, 22.62], [-6.37, 2.472, 22.58], [-2.083, 3.32, 23.86], [-12.333, 3.447, 23.861], [-7.203, 3.386, 23.861], [-14.006, 3.373, 23.862], [-8.871, 3.437, 23.859], [-3.75, 3.351, 23.863], [-13.17, 0.659, 23.872], [-8.03, 0.642, 23.849], [-2.922, 0.686, 23.85], [-0.315, 5.239, 23.832], [-10.616, 5.165, 23.865], [-5.502, 5.231, 23.855], [-0.341, 1.575, 23.87], [-10.622, 1.499, 23.838], [-5.461, 1.575, 23.846], [-1.178, 2.536, 25.185], [-11.457, 2.497, 25.075], [-6.333, 2.444, 25.119], [-14.834, 2.432, 25.153], [-9.68, 2.392, 25.029], [-4.598, 2.509, 25.148], [-1.275, 4.37, 25.026], [-11.494, 4.319, 25.172], [-6.359, 4.268, 25.137], [-14.898, 4.248, 25.108], [-9.766, 4.226, 25.186], [-4.619, 4.335, 25.1]]}, "structure_relaxed_in_r2scan": {"lattice_angstrom": [[0.0, 5.44, 0.0], [-15.386, 0.0, 0.0], [5.113, -0.008, 42.027]], "species": ["B", "B", "B", "B", "B", "B", "B", "B", "B", "B", "B", "B", "Y", "Y", "B", "B", "B", "B", "Y", "B", "B", "B", "B", "B", "B", "B", "B", "B", "B", "B", "B", "B", "B", "B", "B", "B", "B", "Si", "Si", "Si", "Si", "Si", "Si", "Si", "Si", "Si", "Si", "Si", "Si", "Si", "Si", "Si", "Si", "Si", "Si", "Si", "Si", "Si", "Si", "Si", "Si", "Si", "Si", "Si", "Si", "Si", "Si", "Si", "Si", "Si", "Si", "Si", "Si", "Si", "Si", "Si", "Si", "Si", "Si", "Si", "Si", "Si", "Si", "Si", "Si", "Si", "Si", "Si", "Si", "Si", "Si", "Si", "Si", "Si", "Si", "Si", "Si", "Si", "Si", "Si", "Si", "Si", "Si", "Si", "Si", "Si", "Si", "Si", "Si", "Si", "Si", "Si", "Si", "Si", "Si", "Si", "Si", "Si", "Si", "Si", "Si", "Si", "Si", "Si", "Si", "Si", "Si", "Si", "Si", "Si", "Si", "Si", "Si", "Si", "Si", "Si", "Si", "Si", "Si", "Si", "Si", "Si", "Si", "Si", "Si", "Si", "Si", "Si", "Si", "B", "B", "B", "B", "B", "B", "B", "B", "B", "B", "B", "B", "B", "B", "B", "B", "B", "B", "Y", "B", "B", "B", "B", "Y", "Y", "B", "B", "B", "B", "B", "B", "B", "B", "B", "B", "B", "B", "B", "B", "B", "B", "B", "B", "B", "B", "B", "B", "B", "B", "B", "B", "B", "B", "B", "B", "Y", "Y", "Y", "B", "B", "B", "B", "B", "B", "B", "B", "B", "B", "B", "B", "B", "B", "B", "B", "B", "B", "B", "B", "B", "B", "B", "B", "B", "B", "B", "B", "B", "B", "B", "B", "B", "B", "B", "B", "Y", "Y", "Y", "B", "B", "B", "B", "B", "B", "B", "B", "B", "B", "B", "B", "B", "B", "B", "B", "B", "B"], "cartesian_positions_angstrom": [[-13.948, 1.486, -15.815], [-7.206, 5.313, -15.817], [-1.954, 1.667, -15.729], [-12.189, 1.538, -15.672], [-3.817, 5.14, -15.729], [-8.964, 5.26, -15.677], [-8.868, 1.655, -15.623], [-12.288, 5.143, -15.625], [-7.108, 1.665, -15.593], [-14.046, 5.134, -15.593], [-3.786, 1.529, -15.6], [-1.986, 5.277, -15.598], [-0.367, 3.405, -14.518], [-5.407, 3.398, -14.522], [-13.237, 2.308, -14.492], [-7.922, 4.492, -14.493], [-2.845, 2.535, -14.477], [-2.927, 4.271, -14.475], [-10.577, 3.397, -14.473], [-7.954, 2.734, -14.425], [-13.202, 4.066, -14.424], [-1.024, 0.942, -14.396], [-4.747, 0.423, -14.395], [-6.51, 0.403, -14.335], [-14.644, 0.96, -14.333], [-11.47, 0.672, -14.308], [-9.679, 0.678, -14.306], [-1.886, 5.231, -13.575], [-3.885, 1.573, -13.575], [-14.078, 5.071, -13.271], [-7.077, 1.729, -13.271], [-12.335, 5.052, -13.199], [-8.82, 1.748, -13.201], [-13.236, 1.145, -13.086], [-7.916, 0.217, -13.088], [-3.512, 5.398, -13.071], [-2.26, 1.405, -13.069], [-15.157, 4.052, -11.672], [-5.996, 2.748, -11.675], [-11.622, 3.997, -11.572], [-9.534, 2.804, -11.574], [-3.898, 4.08, -11.566], [-1.868, 2.725, -11.566], [-13.378, 2.432, -11.485], [-7.777, 4.37, -11.486], [-15.363, 5.362, -9.679], [-5.79, 1.442, -9.676], [-3.882, 0.027, -9.652], [-1.882, 1.341, -9.653], [-9.647, 1.418, -9.639], [-11.509, 5.384, -9.638], [-13.447, 1.256, -9.516], [-7.708, 0.108, -9.516], [-1.93, 2.692, -7.711], [-5.762, 2.766, -7.723], [-3.836, 4.112, -7.714], [-0.005, 4.039, -7.728], [-9.624, 2.728, -7.683], [-13.453, 2.701, -7.67], [-11.531, 4.074, -7.685], [-7.702, 4.101, -7.672], [-13.468, 1.35, -5.755], [-9.613, 1.357, -5.768], [-5.763, 1.375, -5.795], [-1.925, 1.358, -5.771], [-11.541, 0.002, -5.767], [-7.686, 0.008, -5.754], [-3.844, -0.0, -5.77], [-0.006, -0.018, -5.795], [-11.539, 4.08, -3.846], [-7.693, 4.08, -3.846], [-3.846, 4.08, -3.846], [0.0, 4.08, -3.846], [-9.616, 2.72, -3.846], [-5.77, 2.72, -3.846], [-1.923, 2.72, -3.846], [-13.462, 2.72, -3.846], [-9.616, 1.36, -1.923], [-5.77, 1.36, -1.923], [-1.923, 1.36, -1.923], [-13.462, 1.36, -1.923], [-7.693, 0.0, -1.923], [-3.846, 0.0, -1.923], [0.0, 0.0, -1.923], [-11.539, 0.0, -1.923], [-7.693, 4.08, 0.0], [-3.846, 4.08, 0.0], [0.0, 4.08, 0.0], [-11.539, 4.08, 0.0], [-5.77, 2.72, 0.0], [-1.923, 2.72, 0.0], [-13.462, 2.72, 0.0], [-9.616, 2.72, 0.0], [-5.77, 1.36, 1.923], [-1.923, 1.36, 1.923], [-13.462, 1.36, 1.923], [-9.616, 1.36, 1.923], [-3.846, 0.0, 1.923], [0.0, 0.0, 1.923], [-11.539, 0.0, 1.923], [-7.693, 0.0, 1.923], [-3.846, 4.08, 3.846], [0.0, 4.08, 3.846], [-11.539, 4.08, 3.846], [-7.693, 4.08, 3.846], [-1.923, 2.72, 3.846], [-13.462, 2.72, 3.846], [-9.616, 2.72, 3.846], [-5.77, 2.72, 3.846], [-1.923, 1.353, 5.767], [-13.462, 1.362, 5.779], [-9.618, 1.358, 5.772], [-5.778, 1.356, 5.762], [0.004, -0.004, 5.766], [-11.543, -0.005, 5.776], [-7.699, -0.009, 5.784], [-3.85, 0.0, 5.771], [-15.386, 4.066, 7.677], [-5.778, 2.724, 7.673], [-3.852, 4.074, 7.689], [-11.54, 4.072, 7.7], [-1.927, 2.718, 7.685], [-9.62, 2.716, 7.697], [-7.701, 4.089, 7.732], [-13.462, 2.702, 7.727], [-5.764, 1.381, 9.594], [-0.016, 5.418, 9.592], [-3.844, 0.007, 9.602], [-1.936, 1.351, 9.604], [-11.538, 5.409, 9.638], [-9.632, 1.391, 9.643], [-7.704, 0.049, 9.653], [-13.464, 1.315, 9.655], [-5.762, 2.826, 11.441], [-0.025, 3.969, 11.436], [-3.821, 4.135, 11.557], [-1.963, 2.658, 11.56], [-11.588, 4.053, 11.576], [-9.586, 2.742, 11.584], [-7.68, 4.159, 11.601], [-13.495, 2.637, 11.606], [-5.692, 1.644, 13.411], [-0.098, 5.144, 13.407], [-11.607, 5.436, 13.49], [-9.579, 1.351, 13.492], [-3.939, 0.075, 13.497], [-1.852, 1.27, 13.495], [-7.478, 0.025, 13.599], [-13.704, 1.323, 13.597], [-9.964, 2.671, 14.996], [-11.216, 4.118, 14.994], [-5.559, 2.931, 15.013], [-0.239, 3.858, 15.01], [-4.656, 4.462, 15.126], [-1.141, 2.326, 15.122], [-6.399, 4.443, 15.196], [-14.784, 2.345, 15.196], [-9.592, 4.286, 15.5], [-11.591, 2.504, 15.499], [-2.007, 3.385, 16.232], [-3.797, 3.39, 16.23], [-6.966, 3.116, 16.259], [-14.218, 3.673, 16.258], [-8.729, 3.136, 16.319], [-12.452, 3.655, 16.321], [-5.522, 5.448, 16.349], [-0.275, 1.339, 16.348], [-2.899, 0.67, 16.397], [-10.55, 1.543, 16.4], [-10.633, 5.247, 16.402], [-5.554, 1.766, 16.418], [-0.24, 5.021, 16.416], [-8.071, 0.671, 16.446], [-13.11, 0.678, 16.444], [-11.492, 2.549, 17.523], [-9.691, 4.242, 17.525], [-14.816, 2.407, 17.517], [-6.369, 4.379, 17.517], [-1.189, 2.416, 17.549], [-4.61, 4.367, 17.548], [-4.512, 2.534, 17.601], [-9.66, 2.414, 17.653], [-1.288, 4.251, 17.596], [-11.523, 4.379, 17.654], [-6.27, 2.587, 17.742], [-14.915, 4.199, 17.739], [-2.011, 1.556, 18.792], [-12.264, 1.62, 18.795], [-7.116, 1.64, 18.899], [-3.756, 1.603, 18.822], [-13.998, 1.536, 18.778], [-8.883, 1.559, 18.875], [-2.045, 5.18, 18.818], [-12.299, 5.232, 18.877], [-7.187, 5.248, 18.778], [-3.79, 5.225, 18.792], [-14.067, 5.145, 18.896], [-8.92, 5.174, 18.797], [-4.631, 0.654, 20.082], [-14.893, 0.708, 20.094], [-9.76, 0.642, 20.1], [-1.17, 0.677, 20.08], [-11.423, 0.723, 20.099], [-6.293, 0.63, 20.096], [-0.345, 3.37, 20.119], [-10.593, 3.397, 20.106], [-5.456, 3.412, 20.13], [-2.883, 2.492, 20.084], [-13.155, 2.481, 20.092], [-8.032, 2.518, 20.133], [-2.916, 4.293, 20.089], [-13.153, 4.268, 20.126], [-8.028, 4.308, 20.093], [-3.774, 5.206, 21.382], [-14.038, 5.203, 21.365], [-8.898, 5.213, 21.385], [-2.022, 5.202, 21.366], [-12.273, 5.205, 21.36], [-7.148, 5.201, 21.382], [-3.784, 1.582, 21.358], [-14.037, 1.58, 21.377], [-8.904, 1.586, 21.374], [-2.027, 1.574, 21.368], [-12.289, 1.58, 21.392], [-7.144, 1.578, 21.37], [-14.845, 4.306, 22.578], [-9.714, 4.3, 22.574], [-4.58, 4.302, 22.593], [-1.22, 4.297, 22.581], [-11.461, 4.3, 22.559], [-6.337, 4.295, 22.584], [-14.852, 2.493, 22.566], [-9.712, 2.483, 22.587], [-4.59, 2.486, 22.569], [-1.216, 2.481, 22.569], [-11.477, 2.485, 22.591], [-6.342, 2.483, 22.585], [-2.07, 3.35, 23.855], [-12.327, 3.442, 23.852], [-7.193, 3.397, 23.871], [-13.989, 3.361, 23.851], [-8.856, 3.428, 23.858], [-3.733, 3.374, 23.869], [-13.157, 0.677, 23.845], [-8.018, 0.65, 23.832], [-2.908, 0.691, 23.822], [-0.332, 5.237, 23.819], [-10.595, 5.201, 23.86], [-5.481, 5.211, 23.867], [-0.336, 1.588, 23.858], [-10.597, 1.548, 23.825], [-5.448, 1.573, 23.862], [-1.177, 2.527, 25.173], [-11.45, 2.512, 25.075], [-6.319, 2.459, 25.133], [-14.83, 2.453, 25.154], [-9.683, 2.424, 25.055], [-4.575, 2.505, 25.159], [-1.248, 4.359, 25.052], [-11.486, 4.339, 25.156], [-6.352, 4.275, 25.159], [-14.867, 4.279, 25.076], [-9.752, 4.255, 25.174], [-4.608, 4.323, 25.129]]}}], "notes_on_the_results": {"notes": ["the search could add or remove atoms at the chemical potentials given, as if from a reservoir, and the interface energy includes what that gained; had the two crystals been their only source, with pure elements left over, the same cells would give 1.28 J/m², or less if those elements reacted in turn"]}, "run_times": ["structure search with the learned potential PET-MAD, 3 runs (117 to 264 atoms): 712 to 1,429 s each on 16 vCPUs (AMD EPYC).", "r²SCAN relaxation in our DFT code, 2 runs (117 to 264 atoms): 65 to 563 s each on 16 vCPUs (AMD EPYC).", "r²SCAN single point in our DFT code (117 atoms): 240 s on 16 vCPUs (AMD EPYC).", "r²SCAN single point in our DFT code (264 atoms): 166 s on 16 vCPUs (AMD EPYC)."]}